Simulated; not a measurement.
{"formula": "Cr5Si3", "space_group": "I4/mcm", "property": "relaxed structure and ground state", "method": {"name": "vdW-DF-cx", "program": "VASP 6.6.1", "in_general": "The crystal is relaxed with density functional theory in VASP, a plane-wave PAW code, using vdW-DF-cx, a nonlocal van der Waals functional, with spin. DFT starts from a learned potential's guess (PET-MAD or PET-OMat) where that lies near the starting structure, and from the starting structure too where the guess goes far. A few collinear magnetic orders are tried wherever a moment survives, and the relaxation keeps the starting symmetry unless such an order lowers it. All this is at 0 K, for perfectly ordered crystals, without zero-point energy, spin–orbit coupling or a Hubbard U. VASP gives the energies, forces and stresses, and our own optimiser moves the atoms and the cell, with the stress corrected for the finite cutoff."}, "structure": {"cell": {"a": 9.011, "c": 4.542}, "sites": [["Cr", "4b", 0, 0.5, 0.25], ["Cr", "16k", 0.076, 0.2287, 0], ["Si", "4a", 0, 0, 0.25], ["Si", "8h", 0.1676, 0.6676, 0]], "relaxed_in": "vdW-DF-cx", "starting_structure": "a measured one from the Crystallography Open Database", "before_relaxation": {"space_group": "I4/mcm", "cell": {"a": 9.17, "c": 4.636}, "sites": [["Cr", "4b", 0, 0.5, 0.25], ["Cr", "16k", 0.075, 0.224, 0], ["Si", "4a", 0, 0, 0.25], ["Si", "8h", 0.165, 0.665, 0]]}}, "values": {"volume_Å3_per_atom": 11.52, "density_g_per_cm3": 6.2, "formation_energy_eV_per_atom": -0.321, "band_gap_eV": 0.0, "magnetic_order": "none"}, "measured": ["Measured at an unlisted temperature: a = 9.170 Å and c = 4.636 Å (Dauben et al., Journal of Physical Chemistry 60, 443, 1956; COD 1527284). The relaxed volume is 5.4% smaller. In the measured cell, the relaxed fractional coordinates put every atom within 0.05 Å of its measured place."], "notes_on_the_results": {"notes": ["Relaxed Cr₅Si₃: space group I4/mcm, 16 atoms in the primitive cell, 11.52 Å³ per atom, 6.20 g/cm³", "Neighbours: Cr1 has 10 Cr (2 at 2.27 and 8 at 2.78 Å) and 4 Si at 2.42 Å. Cr2 has 6 Si at 2.37 to 2.59 Å and 9 Cr at 2.49 to 3.07 Å. Si1 has 2 Si at 2.27 Å and 8 Cr at 2.45 Å. Si2 has 10 Cr at 2.37 to 2.59 Å.", "Formation energy: −0.321 eV per atom, from antiferromagnetic bcc Cr (space group Im-3m) and Si (space group Fd-3m).", "Magnetism: no moments. No lower state came from starting with parallel or opposed spins.", "Band gap (vdW-DF-cx): none, so it is a metal. The density of states at the Fermi level, averaged over about 0.1 eV, is 0.85 per eV per atom."]}, "run_times": {"this_calculation": ["VASP, vdW-DF-cx single point, 27 runs: from 62 s (16 atoms, 160 k-points, light settings) to 16 min (32 atoms, 80 k-points, spin-polarised, light settings) on 32 vCPUs, summing to 2.6 h.", "The learned potential PET-OMat, finite-difference Hessian to precondition DFT's relaxation, 3 runs (16 atoms): 6 to 12 s each on 4 vCPUs (AMD EPYC), summing to 27 s.", "VASP, vdW-DF-cx relaxation, 3 runs (16 atoms, 160 k-points): from 4.6 min (4 steps) to 17 min (spin-polarised, 5 steps) on 32 vCPUs (AMD EPYC), summing to 37 min.", "VASP, vdW-DF-cx single point with band energies (16 atoms, 320 k-points, bands at 82 k-points): 3.6 min on 32 vCPUs (AMD EPYC).", "Together these used 103 vCPU-hours."]}}